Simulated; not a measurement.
{"formula": "VPd6Au5", "space_group": "Cmmm", "property": "band gap", "method": {"name": "HSE06, without phonons or spin–orbit coupling", "program": "dft", "known_error": "In our tests HSE06 closed several narrow gaps, of up to 0.3 eV, and an optical one of 0.75 eV. A zero can also be false where the real crystal has a lower symmetry."}, "notes": ["The remaining notes are on the crystal's structure and ground state.", "r²SCAN can give a metal moments that are too large, or that the real one lacks, and can choose the wrong order."], "caution": "The crystal's structure or ground state is in some doubt; see the notes after the results.", "values": {"band_gap_eV": 0.0}, "structure": {"cell": {"a": 4.024, "b": 12.168, "c": 7.787}, "sites": [["V", "2a", 0, 0, 0], ["Pd", "4l", 0, 0.5, 0.2383], ["Pd", "8n", 0, 0.1646, 0.2451], ["Au", "2d", 0, 0, 0.5], ["Au", "4i", 0, 0.3362, 0], ["Au", "4j", 0, 0.3346, 0.5]], "relaxed_in": "r²SCAN", "starting_structure": "a calculated one from the Alexandria database"}, "ground_state": {"method": "r²SCAN", "program": "dft", "energy_above_hull_meV_per_atom": 0, "band_gap_eV": 0.0, "band_gap_with_spin_orbit_eV": 0.0, "magnetic_order": "antiferromagnetic"}, "notes_on_the_results": {"notes": ["HSE06's result is from a start with a U on the d or f orbitals (but none in the result), which ends 5 meV per atom below the usual start, with no atom moved.", "The remaining notes are on the crystal's structure and ground state.", "Relaxing the crystal in its magnetic order failed or led to another order, so its structure is not its own minimum."]}, "run_times": {"this_property": ["HSE06 single point with band energies, 2 runs (24 atoms, 48 k-points, bands at 10 k-points, spin-polarised): 5.0 to 7.1 min each on 32 vCPUs (Intel Xeon).", "HSE06 single point (24 atoms, 48 k-points, spin-polarised): 8.9 min on 16 vCPUs (Intel Xeon).", "Together these used 8.8 vCPU-hours."]}}